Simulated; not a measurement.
{"formula": "Zr3GeO8", "space_group": "I-42m", "property": "core-level binding energy in X-ray photoemission", "of": {"line": "O 1s"}, "method": {"name": "HSE06 without the valence electrons' spin–orbit coupling, with a core electron taken out of one atom in a supercell of 96 atoms, and the valence electrons relaxed (ΔSCF)", "program": "dft", "known_error": "In our tests without moments, this calculation in HSE06 missed 25 measured lines of B to Ti by 0.45 eV on average, mostly on the low side."}, "notes": ["The hole leaves the supercell charged. The DFT code adds 0.42 eV for its periodic images, with the electrons' permittivity of 4.5 to 4.9 that it gives in r²SCAN.", "Counted from the valence band's top, an energy tells as much of that top as of the atom's charge, and a spectrum that is counted from the Fermi level would lie higher.", "The sites of O are numbered as the structure lists them, and a value without a site is the mean over its atoms.", "The energies are the calculation's own, with no measured line to set their scale. In the supercell, the DFT code's search for a lower state of the electrons was off. Satellites, vibrations and surfaces are left out.", "The remaining notes are on the crystal's structure and ground state.", "The gap in r²SCAN is typically 20 to 30% too narrow, by our tests."], "structure": {"cell": {"a": 5.015, "c": 10.493}, "sites": [["Zr", "2a", 0, 0, 0], ["Zr", "4d", 0, 0.5, 0.25], ["Ge", "2b", 0, 0, 0.5], ["O", "8i", 0.1961, 0.1961, 0.1598], ["O", "8i", 0.2132, 0.2132, 0.4113]], "relaxed_in": "r²SCAN", "starting_structure": "a measured one from the Crystallography Open Database"}, "values": {"binding_energy_from_the_valence_band_top_eV": 526.66, "binding_energy_from_the_valence_band_top_by_site_eV": {"O1": 526.38, "O2": 526.95}, "counted_from": "the valence band's top"}, "ground_state": {"method": "r²SCAN", "program": "dft", "energy_above_hull_meV_per_atom": 2, "magnetic_order": "none"}, "notes_on_the_results": {"notes": ["The same calculation in plain r²SCAN gives a mean of 528.06 eV. Part of that difference is the core's own, and alike in all of the element's crystals."]}, "run_times": {"this_property": ["HSE06 single point (12 atoms, 72 k-points): 16 s on 16 vCPUs (AMD EPYC).", "r²SCAN DFPT permittivity and Born charges with their ground state (12 atoms, 75 k-points, 75-point k-mesh for the density and further k-points of its own for the field's response): 16 s on 4 vCPUs (AMD EPYC).", "pydefect, image-charge correction: 2 s on 4 vCPUs (AMD EPYC).", "HSE06 ΔSCF core-level binding energy from a ground state and a spin-polarised core-hole run, 2 runs (96 atoms, 9 k-points): 40 to 44 min each on 32 vCPUs (AMD EPYC).", "r²SCAN single point (12 atoms, 72 k-points): 8 s on 4 vCPUs (AMD EPYC).", "r²SCAN ΔSCF core-level binding energy from a ground state and a spin-polarised core-hole run, 2 runs (96 atoms, 9 k-points): 2.1 to 2.2 min each on 16 vCPUs (AMD EPYC).", "Together these used 46 vCPU-hours."]}}